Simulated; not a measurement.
{"formula": "Hf3ZnN", "space_group": "Cmcm", "property": "relaxed structure and formation energy", "method": {"name": "r²SCAN", "program": "dft", "known_error": "On compounds other than oxides and halides in our tests, it missed measured formation enthalpies by 0.06 eV per atom and volumes by 1.6% on average. Its competing phases and elements may have used one too. Put on one zero, their energies agreed within 0.13 meV per atom in nine of ten, but about one magnetic run in fifty ended in another state."}, "notes": ["A learned potential took the relaxation's first steps, and DFT finished it. No distortion of lower symmetry was looked for, except any that an order of spins or orbitals brings, so the crystal may be unstable against one.", "The values with spin–orbit coupling rest on a further run, with no atom moved. All the others leave it out.", "The hull is built from a list of measured and predicted phases of these elements, in the same method. Most of those were relaxed by a learned potential and then loosely by DFT, which in a few left the potential's cell as it was.", "In our tests the cohesive energies of 22 transition metals missed by 0.4 eV per atom on average, and a compound carries its elements' errors in proportion.", "The states at the Fermi level are averaged over about 0.1 eV.", "A label such as Hf1 counts that element's sites, in the structure's order.", "The formation energy is relative to hcp Hf, hcp Zn and N₂ molecules.", "Our list of phases has no other structure of this formula, so none was compared.", "The relaxed crystal is itself among the listed phases, one from the Materials Project."], "values": {"formation_energy_eV_per_atom": -0.98, "energy_above_hull_meV_per_atom": 0, "cohesive_energy_eV_per_atom": 6.05, "band_gap_eV": 0.0, "states_at_fermi_level_per_eV_per_atom": 0.61, "unenhanced_sommerfeld_coefficient_mJ_per_K2_per_mol_of_atoms": 1.45, "density_g_per_cm3": 12.53, "volume_Å3_per_atom": 16.3, "magnetic_order": "none", "formation_energy_with_spin_orbit_eV_per_atom": -0.98, "band_gap_with_spin_orbit_eV": 0.0, "states_at_fermi_level_with_spin_orbit_per_eV_per_atom": 0.61, "dimensions_of_bonding": 3, "is_polar": false, "nearest_neighbours_Å": {"Hf–N": 2.24, "Hf–Zn": 2.77}, "neighbours": {"Hf1": "2 N at 2.26 Å (152° apart), 3 Zn (2 at 2.77 and 1 at 3.39 Å) and 10 Hf (4 at 3.14, 4 at 3.21 and 2 at 3.31 Å)", "Hf2": "2 N at 2.24 Å (96° apart), 3 Zn (2 at 2.81 and 1 at 2.92 Å) and 10 Hf at 3.00 to 3.56 Å", "Zn": "9 Hf (8 at 2.77 to 2.92 and 1 at 3.39 Å) and 2 Zn at 3.31 Å", "N": "6 Hf (4 at 2.24 and 2 at 2.26 Å) [NHf₆ octahedron, angles 84 to 96°]"}, "lowest_mixture_of_other_formulas": [{"formula": "Hf3N", "space_group": "P6_322", "share_of_atoms": 0.533, "formation_energy_eV_per_atom": -1.051, "structure_is_from": "Alexandria"}, {"formula": "Hf3Zn3N", "space_group": "Fd-3m", "share_of_atoms": 0.467, "formation_energy_eV_per_atom": -0.796, "structure_is_from": "the Materials Project"}], "energy_above_that_mixture_meV_per_atom": -48}, "structure": {"cell": {"a": 3.314, "b": 11.222, "c": 8.762}, "sites": [["Hf", "4c", 0, 0.0483, 0.25], ["Hf", "8f", 0, 0.3713, 0.0468], ["Zn", "4c", 0, 0.7463, 0.25], ["N", "4a", 0, 0, 0]], "relaxed_in": "r²SCAN", "before_relaxation": {"source": "a calculated one from the Materials Project", "space_group": "Cmcm", "cell": {"a": 3.305, "b": 11.204, "c": 8.744}, "sites": [["Hf", "4c", 0, 0.0481, 0.25], ["Hf", "8f", 0, 0.3716, 0.0467], ["Zn", "4c", 0, 0.7462, 0.25], ["N", "4a", 0, 0, 0]]}}, "notes_on_the_results": {"notes": ["No lower state came from starting with parallel or opposed spins."]}, "run_times": {"relaxation_and_ground_state": ["r²SCAN single point, 8 runs (10 atoms): from 13 s (192 k-points, light settings) to 42 s (192 k-points, spin-polarised, light settings) on 4 vCPUs (AMD EPYC), summing to 3.4 min.", "r²SCAN single point, 3 runs (spin-polarised, light settings): from 11 s (10 atoms, 192 k-points) to 25 s (20 atoms, 96 k-points) on 16 vCPUs (AMD EPYC), summing to 60 s.", "r²SCAN relaxation, 2 runs (10 atoms): 8 s (288 k-points, 5 steps) and 14 s (600 k-points, 4 steps) on 16 vCPUs (AMD EPYC).", "r²SCAN single point with band energies (10 atoms, 288 k-points, bands at 238 k-points): 14 s on 16 vCPUs (AMD EPYC).", "r²SCAN single point with density of states (10 atoms, 108 k-points, 864-point k-mesh for the density of states): 10 s on 16 vCPUs (AMD EPYC).", "r²SCAN+SOC single point with density of states (10 atoms, 108 k-points, 864-point k-mesh for the density of states): 34 s on 16 vCPUs (AMD EPYC).", "Together these used 51 vCPU-minutes."]}}